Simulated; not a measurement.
{"formula": "Ba10Ag4Au", "space_group": "R-3m", "property": "plasma frequency and Fermi velocity", "method": {"name": "r²SCAN", "program": "The DFT code and BoltzTraP2 26.3.1", "known_error": "In our tests on 28 metals, its plasma frequencies missed the measured ones by 13% in the median and were mostly too high, most of all in the magnets Fe and FeSn, at 1.7 and 2.6 times the measured."}, "notes": ["BoltzTraP2 interpolated the bands from 10621 irreducible k-points. The sums over the Fermi surface are at 300 K, without spin–orbit coupling. The plasma frequency is Drude's, unscreened. All electrons are taken to have one mean free path λ, which isn't calculated. Correlations that make electrons heavier are left out.", "These are the figures of the magnetic order that is given, and can change much with that order."], "caution": "The crystal's structure or ground state is in some doubt; see the notes after the results.", "values": {"plasma_frequency_eV": 3.19, "rms_fermi_velocity_1e5_m_per_s": 3.89, "resistivity_times_mean_free_path_1e-16_ohm_m2": 19.7, "lowest_plasma_frequency_eV": 2.97, "highest_plasma_frequency_eV": 3.3, "resistivity_times_mean_free_path_along_best_axis_1e-16_ohm_m2": 18.5, "resistivity_times_mean_free_path_along_worst_axis_1e-16_ohm_m2": 22.7, "spin_polarisation_of_current_percent": -1}, "structure": {"cell": {"a": 5.705, "c": 70.502}, "sites": [["Ba", "6c", 0, 0, 0.0478], ["Ba", "6c", 0, 0, 0.1499], ["Ba", "6c", 0, 0, 0.251], ["Ba", "6c", 0, 0, 0.3485], ["Ba", "6c", 0, 0, 0.4494], ["Ag", "6c", 0, 0, 0.2004], ["Ag", "6c", 0, 0, 0.3987], ["Au", "3a", 0, 0, 0]], "relaxed_in": "r²SCAN", "starting_structure": "a calculated one from the Alexandria database"}, "ground_state": {"method": "r²SCAN", "program": "dft", "energy_above_hull_meV_per_atom": null, "magnetic_order": "ferromagnetic"}, "notes_on_the_results": {"notes": ["The plasma frequency is 3.30 eV in the ab plane and 2.97 along c, with a root mean square of 3.19.", "The resistivity times λ is 18.5 × 10⁻¹⁶ Ω m² in the ab plane and 22.7 along c, with a harmonic mean of 19.7.", "The mean plasma frequency is 2.25 eV for the majority spin and 2.27 eV for the minority spin, which add in squares. In these sums the two spins have 0.65 and 0.48 states per eV and atom, with root-mean-square velocities of 3.61 and 4.25 × 10⁵ m/s. With one relaxation time, the current's spin polarisation is 1%, in favour of the minority spin.", "The remaining notes are on the crystal's structure and ground state.", "DFT often gives a metal weak moments that the real one lacks, so this one's may not be real."]}, "run_times": {"this_property": ["r²SCAN single point with band energies, 45 runs (15 atoms, 169 k-points, spin-polarised): from 21 s (bands at 20 k-points) to 13 min (bands at 559 k-points) on 16 vCPUs, summing to 4.2 h.", "BoltzTraP2, band interpolation and Boltzmann transport, 6 runs (15 atoms): from 4 s (23 bands, 20 irreducible k-points) to 31 s (24 bands, 1,938 irreducible k-points) on 4 vCPUs (AMD EPYC), summing to 58 s.", "BoltzTraP2, band interpolation and Boltzmann transport, 2 runs (15 atoms, 24 bands): 1.7 min (4,807 irreducible k-points) and 7.6 min (10,621 irreducible k-points) on 32 vCPUs.", "Together these used 73 vCPU-hours."]}}